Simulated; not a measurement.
{"material": "amorphous As₂₃Se₆₁Te₁₆", "nominal_atomic_percent": {"As": 23.0, "Se": 61.0, "Te": 16.0}, "how_its_cells_were_made": "A learned potential (a NEP) cooled 6 melts of about 100 atoms (starting temperature 1200 K) at 0.7 K/ps, under 0.3 GPa, and another, PET-MAD, annealed them. VASP, in r²SCAN+rVV10 without spin, then relaxed each glass's atoms and volume at 0 K. The melts were cooled under a load, which was chosen to bring six trial glasses near their measured densities. So fast a quench leaves more disorder than a real glass has, and the composition may really crystallise or unmix.", "cell": "Number 5 of 6. One cell's values scatter about the glass's.", "atoms_in_the_cell": {"As": 22, "Se": 60, "Te": 16}, "structure": {"method": "A learned potential's quench, last relaxed in r²SCAN+rVV10 by our DFT code.", "cubic_cell_side_angstrom": 14.39, "positions_angstrom": {"As": [[13.13, 3.33, 2.0], [8.34, 7.73, 1.42], [6.53, 3.6, 11.21], [0.06, 10.27, 3.43], [4.48, 4.92, 14.25], [7.85, 8.93, 4.74], [6.51, 11.14, 2.21], [3.26, 1.27, 5.38], [10.54, 11.22, 6.75], [12.03, 4.52, 8.56], [8.92, 2.51, 8.62], [6.69, 11.2, 9.54], [2.5, 13.07, 2.15], [5.45, 11.22, 13.07], [0.5, 6.58, 7.24], [14.05, 8.24, 11.5], [14.1, 5.47, 4.03], [10.91, 0.47, 6.36], [4.64, 7.67, 6.0], [5.44, 13.22, 6.91], [10.87, 2.89, 4.49], [11.87, 7.74, 2.71]], "Se": [[9.86, 0.18, 0.72], [3.13, 1.67, 7.77], [13.22, 6.64, 8.95], [5.55, 7.47, 2.92], [10.26, 5.82, 7.48], [10.86, 12.86, 5.04], [8.61, 6.88, 3.7], [3.79, 9.77, 5.08], [10.84, 8.74, 12.03], [4.74, 11.25, 8.1], [0.22, 12.45, 2.39], [13.26, 3.53, 6.82], [8.44, 4.97, 10.68], [6.0, 12.78, 11.26], [5.3, 1.38, 1.9], [5.51, 4.46, 7.05], [4.71, 5.12, 10.59], [2.42, 13.24, 14.1], [8.73, 2.73, 3.23], [0.87, 1.09, 12.05], [6.09, 9.1, 10.56], [13.95, 6.75, 1.91], [14.13, 11.56, 5.5], [3.4, 13.26, 5.64], [3.3, 4.04, 7.73], [3.63, 7.75, 8.28], [6.68, 2.01, 9.39], [7.49, 12.89, 3.59], [8.64, 10.14, 1.5], [11.83, 11.65, 13.76], [12.88, 10.39, 7.07], [12.23, 6.76, 12.14], [12.56, 2.86, 14.11], [8.68, 0.48, 7.26], [10.4, 1.7, 11.56], [6.9, 8.11, 6.79], [1.74, 1.06, 2.38], [3.33, 10.23, 1.11], [5.53, 4.38, 4.7], [12.33, 1.37, 3.24], [6.46, 12.67, 0.33], [11.97, 0.07, 8.49], [9.82, 11.64, 10.34], [1.56, 6.75, 11.44], [11.11, 4.51, 2.69], [12.28, 10.11, 2.42], [0.27, 9.2, 13.69], [10.15, 9.19, 5.54], [2.59, 6.16, 0.74], [12.05, 13.63, 0.56], [2.39, 4.19, 2.31], [2.11, 5.34, 4.34], [6.33, 4.98, 1.4], [10.64, 7.43, 0.65], [8.79, 4.13, 6.76], [6.97, 11.83, 5.63], [13.55, 7.38, 5.4], [5.31, 6.39, 12.5], [0.98, 1.13, 4.61], [1.52, 8.67, 7.87]], "Te": [[10.41, 9.33, 9.54], [2.45, 2.73, 13.33], [14.35, 1.02, 8.05], [0.34, 11.91, 11.05], [7.39, 9.5, 12.74], [6.93, 2.65, 0.38], [1.17, 12.83, 8.67], [9.88, 3.98, 12.57], [6.53, 2.01, 4.35], [3.23, 8.4, 2.88], [8.88, 0.02, 12.79], [12.03, 12.73, 11.39], [14.37, 3.04, 10.64], [4.28, 0.59, 13.7], [14.23, 4.62, 13.02], [2.69, 8.47, 13.23]]}}, "density": {"method": "The volume that VASP's r²SCAN+rVV10 gave after the learned potential's quench.", "known_error": "It was about 4% under the measured density in 32 chalcogenide glasses and films.", "g_per_cm3": 4.7}, "thermal_conductivity": {"method": "Calculated by the harmonic theory of Allen and Feldman, in r²SCAN+rVV10 without spin, by our plane-wave PAW DFT code. That relaxed the cell's atoms again at its volume, to 0.003 eV/Å, and found its force constants by perturbation theory, at 300 eV and Γ. They were interpolated to 4×4×4 wavevectors, with the long-ranged forces of the Born charges. A mode's diffusivity sums its couplings to the others by the heat flux, and we gave that sum's delta function a Gaussian's standard deviation of 0.34 meV, which is four spacings of the lower half of the modes. The modes have Bose–Einstein statistics, and the structure is frozen at every temperature. Anharmonicity, the long free paths of sound waves, any electrons' heat and a film's interfaces are left out.", "known_error": "It usually reads low, and it failed its check on changes. For about 35 chalcogenide glasses and films at room temperature, it gave a median of about 0.75 of the measured value, and 0.6 to 1.15 for eight in ten. Most bulk selenides read about 0.7, as did Ge₂Sb₂Te₅, the best-measured film, while one laboratory's films and two Te-rich glasses mostly read high. It followed the changes among bulk Ge–Ga–Se glasses, but among like tellurides it did worse than assuming none. Other temperatures are unchecked, and many such glasses soften or crystallise below 600 K.", "at_300_k_w_per_m_k": 0.152, "along_x_y_and_z_at_300_k_w_per_m_k": [0.16, 0.143, 0.154], "by_temperature_w_per_m_k": {"100 K": 0.139, "150 K": 0.147, "200 K": 0.15, "250 K": 0.151, "300 K": 0.152, "400 K": 0.153, "500 K": 0.154, "600 K": 0.154}}, "dielectric_response": {"method": "Perturbation theory in r²SCAN+rVV10 by our DFT code, on one shifted k-point, with the ions' part from the harmonic modes at Γ. One soft mode can dominate that part in a cell.", "known_error": "These weren't checked against measurements, and defect levels in a quenched cell's gap can inflate them. In 99 chalcogenide cells the electronic constant was a median 6% above that of a method in VASP, and the static one 9%. In this cell, the program warned that the k-points may be too few for this response.", "electronic_dielectric_constant": 10.2, "static_dielectric_constant": 18.9, "mean_born_charges_e": {"As": 1.87, "Se": -0.87, "Te": 0.7}}, "run_times": ["r²SCAN+rVV10 relaxation, perturbation theory with a field and Allen–Feldman sums in our DFT code (98 atoms): 1,018 s on 16 vCPUs (AMD EPYC)."]}